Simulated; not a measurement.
{"formula": "Ni2CoBr6", "space_group": "C2/m", "property": "magnetic ground state among collinear orders", "method": {"name": "r²SCAN+U+rVV10 (U = 2.4 eV on Ni and 2.3 eV on Co)", "program": "dft", "known_error": "On oxides and halides with a U in our tests, it told rightly whether a magnet has a net moment or is an antiferromagnet in 158 of 184, missed measured ordered moments by 0.3 μB on average, and gave an order to 10 of 11 that really have none. Its competing phases and elements may have used any of our builds. Put on one zero, their energies agreed within 0.13 meV per atom in nine of ten, but about one magnetic run in fifty ended in another state."}, "notes": ["The moments are spins alone, and a site's is that within a sphere whose radius is about 0.4 of its atom's shortest bond.", "A label such as Br1 counts that element's sites, in the structure's order.", "In our tests on five chlorides and bromides, the gap in r²SCAN with a U was up to 1.5 eV too narrow."], "caution": "Some of these results are doubtful; see the notes after them.", "values": {"magnetic_order": "antiferromagnetic", "kind_of_order_is_decided_in_this_method": true, "net_moment_μB_per_formula_unit": 0.0, "site_moments_μB": {"Ni": [1.63, -1.63], "Co": [2.66, -2.66], "Br1": [0.13, -0.13], "Br2": [0.14, -0.14], "Br3": [0.12, -0.12]}, "list_of_orders": [{"order": "the ground state's order (spins opposed in none of the Ni–Ni pairs at 3.66 Å, none of the Co–Ni pairs at 3.70 Å and all of the Ni–Ni pairs at 6.13 Å)", "energy_meV_per_magnetic_atom": -2.4}, {"order": "parallel spins", "energy_meV_per_magnetic_atom": 0}, {"order": "spins opposed in none of the Ni–Ni pairs at 3.66 Å, all of the Co–Ni pairs at 3.70 Å and all of the Ni–Ni pairs at 6.13 Å", "energy_meV_per_magnetic_atom": 0.2}, {"order": "spins opposed in all of the Ni–Ni pairs at 3.66 Å, none of the Co–Ni pairs at 3.70 Å and none of the Ni–Ni pairs at 6.13 Å", "energy_meV_per_magnetic_atom": 0.6}, {"order": "Co opposed to Ni (spins opposed in none of the Ni–Ni pairs at 3.66 Å, all of the Co–Ni pairs at 3.70 Å and none of the Ni–Ni pairs at 6.13 Å)", "energy_meV_per_magnetic_atom": 2.3}]}, "structure": {"cell": {"a": 13.801, "b": 3.684, "c": 8.846, "beta": 106.12}, "sites": [["Ni", "4i", 0.3326, 0, 0.665], ["Co", "2a", 0, 0, 0], ["Br", "4i", 0.0347, 0, 0.3039], ["Br", "4i", 0.3001, 0, 0.3668], ["Br", "4i", 0.3641, 0, 0.9638]], "relaxed_in": "r²SCAN+U+rVV10 (U = 2.4 eV on Ni and 2.3 eV on Co)", "starting_structure": "a calculated one from the Alexandria database"}, "ground_state": {"method": "r²SCAN+U+rVV10", "program": "dft", "energy_above_hull_meV_per_atom": 1}, "notes_on_the_results": {"notes": ["By their coarse meshes of k-points, the list's energies can be several meV off.", "Spins are parallel out to 3.70 Å, and opposed in all of the Ni–Ni pairs at 6.11 Å and in all of the Co–Ni pairs at 6.12 Å.", "This is the lowest state found from 19 collinear starts. The list's distances and energies, per Ni or Co atom, are from rougher runs with fewer k-points, on the structure relaxed from parallel spins. With the two compared states relaxed and with the full k-points, this state lies 2.5 meV per Ni or Co atom below parallel spins. The list leaves out further states, from +1.4 up.", "The electrons with a U may settle in several states, and this is the lowest that a search found in this cell."]}}